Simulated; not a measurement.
{"formula": "Ba3LaTi4O12", "space_group": "P4/mmm", "property": "a calculation that gave no result", "of": {"calculation": "the spins' linear response", "settings": {"transition": "Curie", "functional": "r2SCAN"}}, "method": {"name": "the spins' linear response, for the crystal as relaxed in r²SCAN+U (U = 1.4 eV on Ti)", "program": "dft"}, "notes": ["The remaining notes are on the crystal's structure and ground state.", "r²SCAN+U can choose the wrong magnetic order, or give one to a crystal that really has none."], "caution": "The crystal's structure or ground state is in some doubt; see the notes after the results.", "structure": {"cell": {"a": 5.64, "c": 7.946}, "sites": [["Ba", "1a", 0, 0, 0], ["Ba", "1b", 0, 0, 0.5], ["Ba", "1c", 0.5, 0.5, 0], ["La", "1d", 0.5, 0.5, 0.5], ["Ti", "4i", 0, 0.5, 0.2516], ["O", "2e", 0, 0.5, 0.5], ["O", "2f", 0, 0.5, 0], ["O", "8r", 0.2555, 0.2555, 0.259]], "relaxed_in": "r²SCAN+U (U = 1.4 eV on Ti)", "starting_structure": "a guess, made by putting other elements into another crystal's structure, and relaxing or resizing it with learned potentials"}, "ground_state": {"method": "r²SCAN+U", "program": "dft", "energy_above_hull_meV_per_atom": 2, "magnetic_order": "ferromagnetic"}, "notes_on_the_results": {"notes": ["The calculation in r²SCAN gave no ordering temperature. The response leaves out the U with which the crystal was relaxed. In this calculation the moments die, so there is nothing to couple.", "The remaining notes are on the crystal's structure and ground state.", "The ground state's Fermi level lies about 0.5 eV above a gap of about 2.4 eV, with 1 electron between them for every 20 atoms.", "The crystal comes out as a metal with its U, which suits insulators: a U favours moments, and an order of charges or orbitals that would open a gap can be missed."]}, "run_times": {"this_calculation": ["r²SCAN single point (20 atoms, 64 k-points, spin-polarised, light settings): 34 s on 4 vCPUs (AMD EPYC)."]}}